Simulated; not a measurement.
{"formula": "V8O15", "space_group": "P-1", "property": "band gap", "method": {"name": "HSE06, without phonons or spin–orbit coupling", "program": "dft", "known_error": "In our tests on seven magnetic oxides of Ti or V, HSE06's gap was 0.9 to 2.2 eV wider than the measured one."}, "notes": ["The least direct gap is taken within one spin.", "HSE06's band edges were sought on its k-mesh, at points where the ground state's bands lie at or near their edges, and where its own levels pointed to a narrower gap. So a place that symmetry doesn't fix is usually taken from those bands, and is only rough.", "HSE06 can hold up moments and open a false gap in a compound that is really a metal, as many with one d electron or a mixed valence are.", "Coordinates of k are in the reciprocal axes of the conventional cell.", "The remaining notes are on the crystal's structure and ground state.", "r²SCAN+U can choose the wrong magnetic order, or give one to a crystal that really has none."], "caution": "The crystal's structure or ground state is in some doubt; see the notes after the results.", "values": {"band_gap_eV": 0.79, "gap_type": "indirect", "valence_top_at": "zone-boundary point k = (0.5, −0.5, 0)", "conduction_bottom_at": "zone-boundary point k = (0.5, 0, 0)", "least_direct_gap_eV": 1.03, "least_direct_gap_at": "near k = (0.47, 0, −0.47)", "sizes_of_the_largest_moments_within_atomic_spheres_μB": {"V": 1.41}}, "structure": {"cell": {"a": 5.454, "b": 6.95, "c": 13.315, "alpha": 101.67, "beta": 97.11, "gamma": 107.45}, "sites": [["V", "2i", 0.1757, 0.1786, 0.4471], ["V", "2i", 0.1893, 0.684, 0.4534], ["V", "2i", 0.2136, 0.5129, 0.1914], ["V", "2i", 0.2178, 0.009, 0.1871], ["V", "2i", 0.2608, 0.3271, 0.9409], ["V", "2i", 0.2625, 0.8253, 0.9293], ["V", "2i", 0.3052, 0.6373, 0.6774], ["V", "2i", 0.308, 0.1538, 0.6872], ["O", "2i", 0.0051, 0.8719, 0.4193], ["O", "2i", 0.0487, 0.5079, 0.3187], ["O", "2i", 0.0732, 0.2168, 0.1559], ["O", "2i", 0.0918, 0.8321, 0.0515], ["O", "2i", 0.121, 0.5178, 0.8907], ["O", "2i", 0.1428, 0.1413, 0.7886], ["O", "2i", 0.1902, 0.8443, 0.6067], ["O", "2i", 0.2071, 0.4609, 0.5212], ["O", "2i", 0.3277, 0.1942, 0.3435], ["O", "2i", 0.3522, 0.8174, 0.2447], ["O", "2i", 0.382, 0.5095, 0.0775], ["O", "2i", 0.3994, 0.1331, 0.9742], ["O", "2i", 0.4259, 0.8255, 0.8175], ["O", "2i", 0.4575, 0.4486, 0.7182], ["O", "2i", 0.4849, 0.1989, 0.5476]], "relaxed_in": "r²SCAN+U (U = 1 eV on V)", "starting_structure": "a calculated one from the Materials Project"}, "ground_state": {"method": "r²SCAN+U", "program": "dft", "energy_above_hull_meV_per_atom": 3, "band_gap_eV": 0.0, "magnetic_order": "ferromagnetic"}, "notes_on_the_results": {"notes": ["Both edges belong to the majority spin.", "The structure was relaxed as a metal's, since r²SCAN+U leaves it no gap.", "The remaining notes are on the crystal's structure and ground state.", "The crystal comes out as a metal with its U, which suits insulators: a U favours moments, and an order of charges or orbitals that would open a gap can be missed."]}, "run_times": {"this_property": ["HSE06 single point with band energies, 3 runs (46 atoms, 40 k-points, spin-polarised): from 23 min (bands at 5 k-points) to 46 min (bands at 14 k-points) on 32 vCPUs (AMD EPYC), summing to 96 min.", "PBEsol+U single point, 2 runs (46 atoms, 6 k-points, spin-polarised): 27 to 73 s each on 4 vCPUs (AMD EPYC).", "PBEsol+U search for the lowest filling of the orbitals (46 atoms, 6 k-points, spin-polarised, light settings): 6.9 min on 4 vCPUs (AMD EPYC).", "Together these used 52 vCPU-hours."]}}